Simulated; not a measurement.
{"formula": "Y3Mg7Ru", "space_group": "P6_3/mmc", "property": "dilute substitutional solute", "of": {"solute": "Al"}, "method": {"name": "r²SCAN supercell, relaxed in a fixed cell and corrected for its strain", "program": "dft", "known_error": "In pure non-magnetic metals, plain r²SCAN missed 22 measured heats of solution by 0.13 eV on average and up to 0.5, 32 changes of volume by 0.6 Å³ and up to 3.8, with transition metals' the worst, and 18 bindings with a vacancy by 0.07 eV and up to 0.2, and all three heats at saturation were 0.3 to 0.7 eV too high; no compound was checked."}, "notes": ["One atom of Al took the place of one of Mg or Ru or Y in a supercell of 66 atoms that repeats every 10.2 Å, and the atoms were relaxed in the fixed cell. Each of five unlike sites was calculated.", "An element's sites are numbered in the order in which the structure lists them."], "caution": "Some of these results are doubtful; see the notes after them.", "values": {"replaces": "Mg", "site": ["Mg", "6g", 0.5, 0, 0], "heat_of_solution_from_its_element_eV": -0.37, "chemical_potential_of_the_replaced_atom_for_that_heat_from_its_element_eV": -0.08, "heat_of_solution_at_saturation_eV": 0.61, "change_of_volume_Å3_per_solute_atom": -8.7}, "structure": {"cell": {"a": 10.2, "c": 6.056}, "sites": [["Y", "6h", 0.1294, 0.2588, 0.25], ["Mg", "2c", "1/3", "2/3", 0.25], ["Mg", "6g", 0.5, 0, 0], ["Mg", "6h", 0.7736, 0.5472, 0.25], ["Ru", "2a", 0, 0, 0]], "relaxed_in": "r²SCAN", "starting_structure": "a calculated one from the Materials Cloud three-dimensional crystals database, as copied in the data set Massive Atomic Diversity"}, "ground_state": {"method": "r²SCAN", "program": "dft", "energy_above_hull_meV_per_atom": 0, "magnetic_order": "none"}, "notes_on_the_results": {"notes": ["Its heat of solution on Mg2 is −0.37 eV, counted from fcc Al (space group Fm-3m), so dissolving it gives off heat. That is for the growth of the host that favours the solute most, with a chemical potential, counted from the element at 0 K, of −0.08 eV for Mg, in equilibrium with solid YMg₂ from the Materials Project and solid Y₂Mg₂Ru (structure by analogy). The heat would be −0.31 eV on Mg3, −0.03 eV on Ru, 0.19 eV on Mg1 and 0.67 eV on Y, in the growth that favours each. So those differences needn't be site preferences. The Al prefers the site of Mg2 to that of Ru by 0.35 eV where the host is grown poorest in Mg, the site of Mg2 to that of Ru by 0.32 eV where it is poorest in Ru, and the site of Mg2 to that of Ru by 0.65 eV where it is poorest in Y. At saturation the heat on Mg2 is 0.61 eV, with chemical potentials, counted from the elements at 0 K, of −0.96 eV for Al and −0.06 eV for Mg, in equilibrium with solid YMg₂ from the Materials Project, solid Y₆Mg₂₃Ru (structure by analogy) and solid Y₆Ru₅Al₇ (structure by analogy). That heat depends on how stable solid Y₆Mg₂₃Ru and solid Y₆Ru₅Al₇ really are, for which only a predicted structure was used. The higher the heat at saturation, the less dissolves.", "With the Al on Mg2, relaxing moves the nearest atoms: 8 Mg by 0.05 Å inwards on average. The Al stays on the site, and as nearest neighbours has 8 Mg at 2.94 to 3.28 Å. By the cell's stress and the host's bulk modulus, each atom of Al would shrink the crystal by 8.7 Å³, or 35% of a mean atom's volume. This state has no moments, and no run started with one on the solute.", "On Mg3 the Al would change the volume by −7.1 Å³, and has 8 Mg at 2.93 to 3.58 Å and 4 Y at 3.39 Å. On Ru it would change the volume by +2.9 Å³, and has 2 Ru at 2.78 Å and 6 Y at 2.96 Å. On Mg1 it would change the volume by −7.1 Å³, and has 12 Mg at 3.25 to 3.57 Å and 3 Y at 3.57 Å. On Y it would change the volume by −9.3 Å³, ends 1.14 Å off the site, and has 2 Ru at 2.59 Å and 4 Mg at 2.87 to 3.08 Å.", "No site between the atoms was calculated. Each cell was relaxed again after the Al had been pushed 0.3 Å off its place, so that no symmetry could hold it. That lowered the cell's energy by 0.13 eV for the lone Al on Y, and the results above are for that form. A lower form may still have been missed. Zero-point motion and the entropy of vibrations are left out."]}, "run_times": {"this_property": ["Choice of a supercell: 2 s on 16 vCPUs (AMD EPYC).", "r²SCAN single point, 15 runs: from 15 s (22 atoms, 432 k-points) to 4.5 min (66 atoms, 144 k-points) on 16 vCPUs (AMD EPYC), summing to 24 min.", "r²SCAN relaxation in a fixed cell, 16 runs (66 atoms, 18 k-points): from 33 s (5 steps) to 2.9 min (10 steps) on 16 vCPUs (AMD EPYC), summing to 19 min.", "Together these used 11 vCPU-hours.", "Its runs, timed or not, include those on the perfect crystal, but not any shared ones behind its elements' energies and its competing phases."]}}